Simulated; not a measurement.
{"formula": "Pu3IBr7", "space_group": "Cm", "property": "a calculation that gave no result", "of": {"calculation": "the peeling of one layer"}, "method": {"name": "the peeling of one layer, for the crystal as relaxed in r²SCAN+rVV10", "program": "The DFT code for the ground state"}, "notes": ["The remaining notes are on the crystal's structure and ground state.", "A partly filled 5f shell has several states in r²SCAN, and a calculation can end in one that is up to 0.1 eV per atom above the lowest, with another gap and another ranking of the magnetic orders. In our tests, r²SCAN's volumes for metals with moments on plutonium ran from 6% too small to 10% too large. In our tests, r²SCAN put plutonium's dihalides, Pu₂Cl₅ and Pu₂Br₅ 50 to 150 meV per atom below mixtures of the metal and the trihalide. That is doubtful, since a study of the phase diagram of Pu and PuCl₃ found no lower chloride (Los Alamos report LADC-5728).", "The ground state's moments on plutonium are the spins alone, without the orbital moments that spin–orbit coupling brings. The real moments on plutonium, and their order, may be quite different, and in many such metals they vanish.", "Without a U, r²SCAN+rVV10 can turn an insulating oxide or halide with moments into a metal.", "r²SCAN+rVV10 can give a metal moments that are too large, or that the real one lacks, and can choose the wrong order."], "caution": "The crystal's structure or ground state is in some doubt; see the notes after the results.", "structure": {"cell": {"a": 12.716, "b": 8.671, "c": 9.736, "beta": 128.8}, "sites": [["Pu", "2a", 0, 0, 0], ["Pu", "4b", 0.2565, 0.248, 0.4934], ["I", "2a", 0.6891, 0, 0.6668], ["Br", "2a", 0.2148, 0, 0.6526], ["Br", "2a", 0.2924, 0, 0.3139], ["Br", "2a", 0.7973, 0, 0.3374], ["Br", "4b", 0.0332, 0.2315, 0.8168], ["Br", "4b", 0.4738, 0.2612, 0.1838]], "relaxed_in": "r²SCAN+rVV10", "starting_structure": "a calculated one from the Alexandria database"}, "ground_state": {"method": "r²SCAN+rVV10", "program": "dft", "energy_above_hull_meV_per_atom": 60, "magnetic_order": "ferromagnetic"}, "notes_on_the_results": {"notes": ["One of the crystal's layers was to be taken out into vacuum, but on the k-points that this needs, the crystal's electrons seem to have settled in another state than in its relaxation.", "The remaining notes are on the crystal's structure and ground state.", "The ground state's Fermi level lies less than 0.1 eV above a gap of about 0.4 eV, with 1 electron between them for every 11 atoms. DFT can miss strong correlation in the 5f bands of plutonium, so the real states at the Fermi level may be quite different."]}, "run_times": {"this_calculation": ["r²SCAN+rVV10 single point, with its SCF unconverged (11 atoms, 539 k-points, spin-polarised): 22 min on 16 vCPUs (Intel Xeon).", "r²SCAN+rVV10 single point (11 atoms, 539 k-points, spin-polarised): 80 min on 32 vCPUs (Intel Xeon).", "Together these used 48 vCPU-hours."]}}